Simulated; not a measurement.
{"formula": "Ca2Pt7AlAs3", "space_group": "I-4m2", "property": "relaxed structure and formation energy", "method": {"name": "r²SCAN", "program": "our DFT code", "known_error": "On compounds other than oxides and halides in our tests, it missed measured formation enthalpies by 0.06 eV per atom and volumes by 1.6% on average. Its competing phases and elements may have used any of our builds. Put on one zero, their energies agreed within 0.13 meV per atom in nine of ten, but about one magnetic run in fifty ended in another state."}, "notes": ["A learned potential took the relaxation's first steps, and DFT finished it. No distortion of lower symmetry was looked for, except any that an order of spins or orbitals brings, so the crystal may be unstable against one.", "The values with spin–orbit coupling rest on a further run, with no atom moved. All the others leave it out. In our tests on six compounds, our DFT code and VASP differed by 0.01 eV per atom on average in the coupling's effect on the formation energy.", "The hull is built from a list of measured and predicted phases of these elements, in the same method. Most of those were relaxed by a learned potential and then loosely by DFT, which in a few left the potential's cell as it was.", "In our tests the cohesive energies of 22 transition metals missed by 0.4 eV per atom on average, and a compound carries its elements' errors in proportion.", "The states at the Fermi level are averaged over about 0.1 eV.", "A label such as Pt1 counts that element's sites, in the structure's order.", "Our list of phases has no other structure of this formula, so none was compared."], "structure": {"cell": {"a": 4.06, "c": 28.258}, "sites": [["Ca", "4e", 0, 0, 0.3357], ["Pt", "2a", 0, 0, 0], ["Pt", "4e", 0, 0, 0.203], ["Pt", "4f", 0, 0.5, 0.0656], ["Pt", "4f", 0, 0.5, 0.568], ["Al", "2b", 0, 0, 0.5], ["As", "2c", 0, 0.5, 0.25], ["As", "4e", 0, 0, 0.1188]], "relaxed_in": "r²SCAN", "before_relaxation": {"source": "a calculated one, made by putting other elements into a structure from the Materials Project or the Crystallography Open Database and relaxing it with the learned potential PET-OMat", "space_group": "I-4m2", "cell": {"a": 4.115, "c": 28.256}, "sites": [["Ca", "4e", 0, 0, 0.3366], ["Pt", "2a", 0, 0, 0], ["Pt", "4e", 0, 0, 0.2034], ["Pt", "4f", 0, 0.5, 0.0665], ["Pt", "4f", 0, 0.5, 0.5665], ["Al", "2b", 0, 0, 0.5], ["As", "2c", 0, 0.5, 0.25], ["As", "4e", 0, 0, 0.1179]]}}, "values": {"formation_energy_eV_per_atom": -0.856, "energy_above_hull_meV_per_atom": 24, "cohesive_energy_eV_per_atom": 5.17, "band_gap_eV": 0.0, "states_at_fermi_level_per_eV_per_atom": 0.31, "unenhanced_sommerfeld_coefficient_mJ_per_K2_per_mol_of_atoms": 0.74, "density_g_per_cm3": 12.1, "volume_Å3_per_atom": 17.91, "magnetic_order": "none", "formation_energy_with_spin_orbit_eV_per_atom": -0.824, "band_gap_with_spin_orbit_eV": 0.0, "states_at_fermi_level_with_spin_orbit_per_eV_per_atom": 0.3, "dimensions_of_bonding": 3, "is_polar": false, "nearest_neighbours_Å": {"Pt–As": 2.38, "Pt–Al": 2.75, "Pt–Pt": 2.75, "Ca–Pt": 3.07}, "neighbours": {"Ca": "8 Pt (4 at 3.07, 2 at 3.39 and 2 at 3.45 Å) and 6 As (4 at 3.15 and 2 at 3.16 Å) [CaAs₆ trigonal prism]", "Pt1": "8 Pt (4 at 2.75 and 4 at 2.80 Å) and 4 Al at 2.87 Å [cuboctahedron]", "Pt2": "3 As (1 at 2.38 and 2 at 2.43 Å) and 4 Ca at 3.07 Å [PtAs₃ trigonal plane]", "Pt3 and Pt4": "2 As at 2.49 to 2.53 Å, 6 Pt at 2.75 to 2.87 Å, 2 Al at 2.75 to 2.80 Å and 2 Ca at 3.39 to 3.45 Å", "Al": "12 Pt (4 at 2.75, 4 at 2.80 and 4 at 2.87 Å) [cuboctahedron]", "As1": "4 Pt at 2.43 Å and 4 Ca at 3.16 Å", "As2": "5 Pt (1 at 2.38, 2 at 2.49 and 2 at 2.53 Å) and 4 Ca at 3.15 Å"}, "lowest_mixture_of_other_formulas": [{"formula": "CaPt4As6", "space_group": "C2/c", "share_of_atoms": 0.423, "formation_energy_eV_per_atom": -0.748, "structure_is_by_analogy": true}, {"formula": "CaPt2", "space_group": "Fd-3m", "share_of_atoms": 0.346, "formation_energy_eV_per_atom": -1.024, "structure_is_from": "the Materials Project"}, {"formula": "Pt2Al", "space_group": "Pmma", "share_of_atoms": 0.231, "formation_energy_eV_per_atom": -0.906, "structure_is_from": "the Materials Project"}], "energy_above_that_mixture_meV_per_atom": 24}, "notes_on_the_results": {"notes": ["Through its 6 As, Ca shares faces with 2 Ca, edges with 2 Ca and 9 Pt, and corners with 8 Ca (Ca–As–Ca 126 to 132°) and 10 Pt. Through its 3 As, Pt2 shares edges with 5 Ca, and corners with 2 Ca and 10 Pt (Pt–As–Pt 107 to 127°). Through their 2 As, Pt3 and Pt4 each share edges with 2 Ca, and corners with 4 Ca and 8 Pt (Pt–As–Pt 70 to 127°). That count leaves out Al.", "The formation energy is relative to fcc Ca, fcc Pt, fcc Al and black As (not its usual form).", "No lower state came from starting with parallel spins."]}, "run_times": {"relaxation_and_ground_state": ["The learned potential PET-MAD, first guess at the structure, which DFT may not use (13 atoms): 8 s on 4 vCPUs (Intel Xeon).", "Our DFT code, r²SCAN single point, 5 runs (13 atoms): from 16 s (144 k-points, light settings) to 35 s (400 k-points) on 4 vCPUs (AMD EPYC), summing to 2.1 min.", "Our DFT code, r²SCAN relaxation, 2 runs (13 atoms): 15 s (243 k-points, 6 steps) and 18 s (400 k-points, 4 steps) on 16 vCPUs (AMD EPYC).", "Our DFT code, r²SCAN single point with band energies (13 atoms, 200 k-points, bands at 106 k-points): 20 s on 16 vCPUs (AMD EPYC).", "Our DFT code, r²SCAN single point with density of states (13 atoms, 81 k-points, 648-point k-mesh for the density of states): 35 s on 4 vCPUs (AMD EPYC).", "Our DFT code, r²SCAN+SOC single point with density of states (13 atoms, 81 k-points, 648-point k-mesh for the density of states): 38 s on 16 vCPUs (AMD EPYC).", "Together these used 35 vCPU-minutes."]}}